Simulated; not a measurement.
{"formula": "CoMo2S4", "space_group": "C2/c", "property": "band gap", "method": {"name": "HSE06, without phonons or spin–orbit coupling", "program": "dft", "known_error": "In our tests on 44 magnetic insulators of 3d metals, HSE06 missed the measured gap, mostly an edge of absorption, by 0.7 eV on average, and was usually too wide."}, "notes": ["HSE06 can open a false gap in a magnetic chalcogenide, pnictide or intermetallic compound of V, Cr, Fe, Co or Ni that is really a metal, or make a real gap far too wide: in one of our tests three times the measured one.", "The remaining notes are on the crystal's structure and ground state.", "A measured crystal that otherwise matches it is reported with a distortion to a lower symmetry, which the calculated one lacks.", "r²SCAN's large moments can open a gap in a chalcogenide or pnictide of Fe, Co or Ni that is really a metal, as FeSe is, though a real gap may also be over twice as wide.", "r²SCAN can choose the wrong magnetic order, or give one to a crystal that really has none.", "r²SCAN puts the magnetic metals Cr, Fe and Co too low in energy beside many of their compounds, so this crystal's energy above the hull may be too high."], "values": {"band_gap_eV": 1.02, "gap_type": "direct", "valence_top_at": "Γ", "conduction_bottom_at": "Γ", "least_direct_gap_eV": 1.02}, "structure": {"cell": {"a": 11.877, "b": 6.583, "c": 12.806, "beta": 115.98}, "sites": [["Co", "8f", 0.2395, 0.1257, 0.2466], ["Mo", "8f", 0.0912, 0.1528, 0.9928], ["Mo", "8f", 0.0993, 0.4014, 0.494], ["S", "8f", 0.0189, 0.1279, 0.1363], ["S", "8f", 0.0408, 0.3809, 0.6497], ["S", "8f", 0.2334, 0.131, 0.884], ["S", "8f", 0.2467, 0.38, 0.3935]], "relaxed_in": "r²SCAN", "starting_structure": "a measured one from the Crystallography Open Database"}, "ground_state": {"method": "r²SCAN", "program": "dft", "energy_above_hull_meV_per_atom": 75, "band_gap_eV": 0.09, "magnetic_order": "antiferromagnetic"}, "notes_on_the_results": {"notes": ["The remaining notes are on the crystal's structure and ground state.", "The crystal's relaxation began in space group Cc with 28 atoms in the primitive cell, and ended within 0.03 Å of the higher symmetry of space group C2/c."]}, "run_times": {"this_property": ["HSE06 single point with band energies (28 atoms, 15 k-points, bands at 6 k-points, spin-polarised): 3.5 min on 16 vCPUs (AMD EPYC)."]}}